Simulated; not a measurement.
{"material": "amorphous Ge₂₂Se₆₆S₇Te₅", "nominal_atomic_percent": {"Ge": 22.0, "S": 7.0, "Se": 66.0, "Te": 5.0}, "how_its_cells_were_made": "A learned potential (a NEP) cooled 6 melts of about 100 atoms (starting temperature 1200 K) at 0.7 K/ps, under 0.3 GPa, and another, PET-MAD, annealed them. VASP, in r²SCAN+rVV10 without spin, then relaxed each glass's atoms and volume at 0 K. The melts were cooled under a load, which was chosen to bring six trial glasses near their measured densities. So fast a quench leaves more disorder than a real glass has, and the composition may really crystallise or unmix.", "cell": "Number 6 of 6. One cell's values scatter about the glass's.", "atoms_in_the_cell": {"Ge": 22, "S": 7, "Se": 66, "Te": 5}, "structure": {"method": "A learned potential's quench, last relaxed in r²SCAN+rVV10 by our DFT code.", "cubic_cell_side_angstrom": 14.557, "positions_angstrom": {"Ge": [[0.91, 12.8, 12.99], [7.24, 9.89, 13.82], [10.31, 3.08, 4.05], [3.19, 4.14, 7.69], [5.16, 4.27, 4.9], [12.19, 4.37, 6.82], [0.75, 10.52, 5.89], [0.52, 8.64, 3.48], [7.06, 1.65, 11.19], [6.12, 2.7, 14.26], [4.95, 5.77, 9.42], [12.99, 6.03, 10.92], [9.0, 4.31, 13.0], [7.18, 2.05, 3.34], [6.4, 7.06, 4.1], [5.01, 7.9, 11.89], [14.23, 10.27, 10.85], [0.65, 6.23, 1.57], [9.38, 14.49, 5.28], [14.34, 3.52, 8.67], [8.59, 9.45, 2.47], [10.62, 11.26, 5.08]], "S": [[6.1, 2.28, 5.28], [0.91, 8.31, 5.68], [8.91, 8.88, 0.34], [9.78, 2.03, 5.96], [8.52, 3.79, 2.95], [3.04, 12.84, 13.68], [5.26, 3.75, 8.49]], "Se": [[12.99, 2.15, 7.26], [5.3, 5.37, 2.8], [2.76, 11.45, 6.72], [6.99, 12.18, 14.31], [6.2, 12.17, 9.89], [2.19, 3.16, 0.8], [6.4, 5.88, 6.14], [1.05, 6.04, 13.76], [8.18, 0.38, 9.5], [14.2, 11.12, 14.15], [3.8, 9.27, 10.38], [0.84, 3.71, 13.53], [0.7, 12.41, 10.64], [0.66, 4.04, 2.47], [10.69, 2.71, 13.62], [13.33, 7.43, 2.44], [8.21, 10.0, 11.62], [3.11, 6.47, 8.11], [5.4, 1.92, 1.82], [14.23, 5.5, 7.36], [11.9, 9.83, 6.55], [4.5, 11.32, 11.26], [10.37, 1.25, 9.35], [11.95, 3.57, 0.86], [7.24, 4.8, 14.49], [0.63, 6.97, 10.61], [11.84, 10.32, 11.12], [1.95, 2.7, 9.1], [8.2, 14.47, 3.23], [5.11, 14.04, 8.95], [6.89, 7.13, 9.01], [0.24, 10.99, 3.61], [4.78, 0.93, 10.9], [4.15, 2.66, 13.09], [12.25, 6.31, 13.2], [11.43, 6.92, 9.28], [8.2, 13.23, 6.93], [0.14, 8.72, 9.1], [10.52, 4.97, 8.46], [5.39, 9.21, 4.34], [7.63, 1.04, 13.42], [11.76, 1.91, 2.55], [11.51, 13.45, 5.17], [10.97, 14.03, 0.7], [2.86, 3.91, 5.37], [2.79, 0.56, 3.62], [13.24, 3.68, 10.78], [2.33, 7.8, 2.21], [11.55, 5.01, 4.64], [14.42, 0.38, 13.24], [8.3, 11.28, 5.64], [6.36, 10.38, 2.54], [4.01, 13.2, 2.94], [4.34, 5.63, 11.71], [5.18, 8.7, 14.09], [0.04, 0.43, 1.02], [9.97, 6.47, 12.71], [8.71, 7.5, 3.77], [7.34, 7.49, 11.29], [10.66, 10.58, 2.81], [12.99, 13.34, 1.66], [13.54, 11.33, 7.29], [10.97, 12.14, 13.73], [0.43, 9.28, 12.85], [7.98, 3.83, 10.88], [0.92, 14.37, 4.83]], "Te": [[8.79, 12.58, 12.45], [11.66, 0.05, 11.17], [1.77, 13.78, 7.14], [2.74, 11.81, 1.32], [11.01, 12.26, 9.74]]}}, "density": {"method": "The volume that VASP's r²SCAN+rVV10 gave after the learned potential's quench.", "known_error": "It was about 4% under the measured density in 32 chalcogenide glasses and films.", "g_per_cm3": 4.13}, "thermal_conductivity": {"method": "Calculated by the harmonic theory of Allen and Feldman, in r²SCAN+rVV10 without spin, by our plane-wave PAW DFT code. That relaxed the cell's atoms again at its volume, to 0.003 eV/Å, and found its force constants by perturbation theory, at 300 eV and Γ. They were interpolated to 4×4×4 wavevectors, with the long-ranged forces of the Born charges. A mode's diffusivity sums its couplings to the others by the heat flux, and we gave that sum's delta function a Gaussian's standard deviation of 0.41 meV, which is four spacings of the lower half of the modes. The modes have Bose–Einstein statistics, and the structure is frozen at every temperature. Anharmonicity, the long free paths of sound waves, any electrons' heat and a film's interfaces are left out.", "known_error": "It usually reads low, and it failed its check on changes. For about 35 chalcogenide glasses and films at room temperature, it gave a median of about 0.75 of the measured value, and 0.6 to 1.15 for eight in ten. Most bulk selenides read about 0.7, as did Ge₂Sb₂Te₅, the best-measured film, while one laboratory's films and two Te-rich glasses mostly read high. It followed the changes among bulk Ge–Ga–Se glasses, but among like tellurides it did worse than assuming none. Other temperatures are unchecked, and many such glasses soften or crystallise below 600 K.", "at_300_k_w_per_m_k": 0.121, "along_x_y_and_z_at_300_k_w_per_m_k": [0.115, 0.12, 0.128], "by_temperature_w_per_m_k": {"100 K": 0.109, "150 K": 0.116, "200 K": 0.119, "250 K": 0.12, "300 K": 0.121, "400 K": 0.122, "500 K": 0.123, "600 K": 0.123}}, "dielectric_response": {"method": "Perturbation theory in r²SCAN+rVV10 by our DFT code, on one shifted k-point, with the ions' part from the harmonic modes at Γ. One soft mode can dominate that part in a cell.", "known_error": "These weren't checked against measurements, and defect levels in a quenched cell's gap can inflate them. In 99 chalcogenide cells the electronic constant was a median 6% above that of a method in VASP, and the static one 9%.", "electronic_dielectric_constant": 6.49, "static_dielectric_constant": 9.48, "mean_born_charges_e": {"Ge": 2.36, "S": -1.5, "Se": -0.68, "Te": 0.65}}, "run_times": ["r²SCAN+rVV10 relaxation, perturbation theory with a field and Allen–Feldman sums in our DFT code (100 atoms): 1,104 s on 16 vCPUs (AMD EPYC)."]}